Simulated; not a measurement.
{"property": "hyperfine couplings of a paramagnetic defect, as ESR and ENDOR would see them", "host": "θ-Al₂O₃", "formula": "Al2O3", "defect": "Hf on a site of Al next to an interstitial H", "symbol": "Hf_Al–H_i", "charge": 1, "spin_S": "1/2", "lies_on": "site 2 of Al's 2 kinds (6 O at a mean 1.93 Å in the crystal)", "method": "Every coupling is calculated by DFT, and not measured, in the plane-wave PAW program VASP 6.6.1 (a patched build), with the tensors as in Szász, Hornos, Marsman and Gali (Phys. Rev. B 88, 075202). Each is under its method's name: the screened hybrid HSE06; DD-PBE0, an unscreened hybrid with a share of 1/ε∞ = 0.332 of exact exchange (with ε∞ from r²SCAN in our DFT code); the meta-GGA r²SCAN; or the GGA PBEsol. With less exact exchange a trapped carrier tends to spread further. The cell has 190 sites, on r²SCAN's lattice from our DFT code, with the Γ point alone, a cutoff of 400 eV and the PAW files Al_GW, H, Hf_sv and O. The starting structure and the spin came from an earlier search over sites, shapes and spins, in r²SCAN and HSE06 in our DFT code. HSE06 relaxed it at that spin, aiming at forces under 0.05 eV/Å. Each method was then made self-consistent at that one structure and spin, from HSE06's orbitals. The contact term includes VASP's perturbative term for the core's polarisation at O, which VASP finds with a GGA's potential in every method. It leaves out the frozen core's polarisation at Al and Hf. No quadrupole coupling is given for Hf, as the field gradient there depends too much on the PAW file or on spin–orbit coupling. The calculation is scalar-relativistic, with no spin–orbit coupling, and so has no g shift and no orbital term. It has no vibrations either. Nuclear spins, moments and abundances are from EasySpin's table, after Stone (IAEA INDC(NDS)-0658 and 0650).", "lab_check": "Couplings of a host's own d metal, or of a guest like it, with spin in its d shell are hardly checked, and may be as poor as those of other transition metals. For transition-metal guests' own nuclei, the method missed its check against 28 measured couplings: HSE06's median error in a coupling's size was 39%, with 8 within 30%. DD-PBE0's was 39%, r²SCAN's 51% and PBEsol's 48%. Even the 16 d³ and d⁵ ions of V to Fe, which have little orbital moment, were all too small in size in HSE06, by 30 to 57%. The 5 d⁷ and d⁸ ions of Co, Ni and Cu, whose orbital term is left out, were all too large, by 15 to 216%. For nuclei other than transition-metal guests' own, the method passed its check against 73 measured couplings of 45 centres: HSE06's median error in a coupling's size was 7%, with 65 within 30%. DD-PBE0's was 7%, r²SCAN's 10% and PBEsol's 19%. HSE06's median error in 16 measured quadrupole couplings' sizes was 8%, and 58 of 71 centres had the point group of their source's model. Signs weren't checked, and many of the measured values were read from abstracts or from others' tables. Another 8 measured centres have no finished calculation.", "known_error": "In tests in HSE06 on a few centres, the largest coupling of the atom with the most spin changed by up to 7% in a cell twice as large (5 centres, in SiC, AlN, Si₃N₄ and HfO₂), by up to 3% with a higher cutoff and finer grids (9 centres), and by under 1% when relaxed further (10). In the first two of those tests, weaker couplings changed by up to 11% and 6%. All of those were at the Γ point. For five more centres in smaller cells of InGaZnO₄, In₂O₃ and ZnO, three of them at a mean-value point, the higher cutoff and finer grids changed none by over 4%. In narrower gaps the spin reaches further, and the errors are larger: for Se⁺ in Si, in PBEsol, 512 sites on a mesh changed the nearest Si's coupling by about 20%, and a weaker one by over a factor of two. Each PAW file was tested on a few small radicals or free ions, against all-electron X2C in PySCF in the same functional, with the coupling's operator by our own code. Each isotope below has VASP's error in a for the worst test with s-like spin, and for the worst with pure p or d spin, whose a comes from polarisation alone, where there was such a test. Those errors are percentages of the all-electron HSE06 value, and a positive one lies on the side away from zero. With p or d spin, much of r²SCAN's and PBEsol's difference from HSE06 in a is this error in the core's treatment, so b and the atoms' spins compare the functionals more fairly. The field gradients weren't tested in that way. Quadrupole couplings of B, Zn, Ga, Ge and In may be somewhat off. Searching 61 defects again, with three times the random moves, found a lower state at 7 of their 183 stable charges (4%).", "definitions": "Couplings are for H = S·A·I, with the state's whole spin S, and include the sign of the isotope's magnetic moment. The isotropic part a is the contact term. The axial part b is half of the dipolar principal value of largest size, so an axial tensor has a + 2b along its axis and a − b across it. At g = 2, 28.0 MHz splits a line by 1 mT. Vzz is the electric field gradient's principal value of largest size, and η is |Vxx − Vyy|/|Vzz|. In the methods other than HSE06, b and Vzz are from the principal values whose axes lie nearest to HSE06's. An atom's spin is the net spin, in electrons, of all the space that is nearer to it than to any other atom, so a vacancy's is shared among its neighbours. The parts by angular momentum are those within its PAW sphere, which misses much of a diffuse orbital and can take in some of a neighbour's. Places are in Å from the defect's middle. They and the axes are in the Cartesian frame of the primitive cell below. A small v is a vacancy.", "notes": ["In the search this charge was never the lowest, at any Fermi level in the gap, so it would be seen only out of equilibrium, as after light or irradiation.", "Spin lies in the d shell of Hf. Except in high-spin d⁵ and octahedral d³, the missing orbital term can change its couplings by up to a factor of three, or even their sign.", "The quadrupole coupling of Al may be somewhat too small, through its PAW file."], "structure_in_HSE06": {"in_words": "One Hf lies on a 6-fold site of Al, with 6 O at 2.02 to 2.22 Å and 1 H at 2.48 Å. One H lies between the sites, with 1 O at 1.09 Å. Those two atoms are 2.48 Å apart.", "atoms_as_element_x_y_z_spin": ["Hf 0.80 0.00 -0.95 0.19", "H -0.80 0.00 0.95 0.35", "O -1.89 0.00 1.09 0.13", "O 0.56 -1.75 0.03 0.07", "O 0.55 1.75 0.03 0.07", "O 2.83 0.00 -0.78 0.00", "O -1.10 0.00 -1.80 0.00", "O 0.98 1.52 -2.55 0.01", "O 0.98 -1.53 -2.55 0.01", "Al -2.46 0.00 -0.65 0.00", "Al 0.95 -1.47 1.73 0.03", "Al 0.95 1.48 1.73 0.03", "O -0.38 -1.45 2.92 0.01", "O -0.38 1.45 2.92 0.01", "Al -2.23 -1.52 2.36 0.00", "Al -2.23 1.52 2.36 0.00"]}, "spin_on_all_atoms_by_element": {"HSE06": {"Al": 0.1, "H": 0.35, "Hf": 0.18, "O": 0.37}, "DD-PBE0": {"Al": 0.1, "H": 0.35, "Hf": 0.18, "O": 0.37}, "r²SCAN": {"Al": 0.09, "H": 0.34, "Hf": 0.18, "O": 0.38}, "PBEsol": {"Al": 0.12, "H": 0.32, "Hf": 0.18, "O": 0.38}}, "isotopes": {"¹H": {"I": "1/2", "γ/2π_MHz/T": 42.577, "natural_abundance_percent": 99.9885, "tests_on_radicals": {"with s-like spin": {"all_electron_a_in_HSE06_MHz": 1440, "VASP's_error_percent": {"HSE06": 0, "r²SCAN": 1, "PBEsol": 0}}}}, "¹⁷⁷Hf": {"I": "7/2", "γ/2π_MHz/T": 1.728, "Q_barn": 3.37, "natural_abundance_percent": 18.6, "tests_on_radicals": {"with pure d spin": "none", "with s-like spin": {"all_electron_a_in_HSE06_MHz": 511, "VASP's_error_percent": {"HSE06": 10, "r²SCAN": 10, "PBEsol": 12}}, "VASP's_error_in_b_in_HSE06_percent": -7}}, "¹⁷O": {"I": "5/2", "γ/2π_MHz/T": -5.774, "Q_barn": -0.0256, "natural_abundance_percent": 0.038, "tests_on_radicals": {"with s-like spin": {"all_electron_a_in_HSE06_MHz": -275, "VASP's_error_percent": {"HSE06": 3, "r²SCAN": 15, "PBEsol": 6}}, "with pure p spin": {"all_electron_a_in_HSE06_MHz": -58.8, "VASP's_error_percent": {"HSE06": 5, "r²SCAN": 69, "PBEsol": 19}}, "VASP's_error_in_b_in_HSE06_percent": 2}}, "²⁷Al": {"I": "5/2", "γ/2π_MHz/T": 11.103, "Q_barn": 0.1466, "natural_abundance_percent": 100.0, "tests_on_radicals": {"with s-like spin": {"all_electron_a_in_HSE06_MHz": 640, "VASP's_error_percent": {"HSE06": -1, "r²SCAN": -5, "PBEsol": 0}}, "with pure p spin": {"all_electron_a_in_HSE06_MHz": -118, "VASP's_error_percent": {"HSE06": 4, "r²SCAN": 11, "PBEsol": -4}}, "VASP's_error_in_b_in_HSE06_percent": 0}}}, "about_the_shells": "No symmetry was imposed on the runs. The approximate point group has those of the crystal's operations that keep the nearby atoms within 0.07 Å (0.2 Å in a flexible network, if its bonds match), and the main spins and their couplings within 15%, in HSE06 or on a mesh if one was run. Spins and tensors are averaged over it, since the supercell and its k-point often have less symmetry than the defect. Where they split like nuclei by more than that, the group found is too low. A shell is the nuclei of one element that lie about as far from the defect's middle and whose principal values match within about 5% of the largest, by symmetry or by chance. Its values are their mean, and its place, neighbours and axis are those of one of them. Only the defect's own atoms, those with the most spin and the most strongly coupled are given, and none that lies nearly as close to the defect's image in the next cell. The values are for one frozen structure, whose spin can be gathered on fewer atoms than ESR finds. A real centre that hops or tunnels between like distortions shows their average, and one on another of the host's sites may differ.", "approximate_point_group": "Cs", "shells": [{"nucleus": "¹H", "count": 1, "role": "the defect's own and the one with the most spin in HSE06", "place_Å": "-0.80 0.00 0.95", "neighbours": "1 O at 1.09 Å and 1 Hf at 2.48 Å", "spin_on_each_atom": {"HSE06": 0.347, "DD-PBE0": 0.35, "r²SCAN": 0.345, "PBEsol": 0.324}, "spin_in_its_sphere_in_HSE06": {"s": 0.035, "p": 0.019}, "isotropic_a_MHz": {"HSE06": 131, "DD-PBE0": 124, "r²SCAN": 159, "PBEsol": 140}, "axial_b_MHz": {"HSE06": 26.5, "DD-PBE0": 27.3, "r²SCAN": 26.9, "PBEsol": 23.1}, "principal_values_in_HSE06_MHz": [184, 109, 101], "axis_of_b_in_HSE06": "0.98 0.00 -0.20"}, {"nucleus": "¹⁷⁷Hf", "count": 1, "role": "the defect's own", "place_Å": "0.80 0.00 -0.95", "from_the_nearest_atom_with_the_most_spin_Å": 2.48, "neighbours": "6 O at 2.02 to 2.22 Å and 1 H at 2.48 Å", "spin_on_each_atom": {"HSE06": 0.185, "DD-PBE0": 0.184, "r²SCAN": 0.182, "PBEsol": 0.18}, "spin_in_its_sphere_in_HSE06": {"s": 0.004, "p": 0.005, "d": 0.161}, "isotropic_a_MHz": {"HSE06": 124, "DD-PBE0": 124, "r²SCAN": 114, "PBEsol": 128}, "axial_b_MHz": {"HSE06": 7.47, "DD-PBE0": 7.49, "r²SCAN": 6.42, "PBEsol": 7.84}, "principal_values_in_HSE06_MHz": [139, 122, 112], "axis_of_b_in_HSE06": "-0.43 0.00 0.90"}, {"nucleus": "¹⁷O", "count": 1, "place_Å": "-1.89 0.00 1.09", "from_the_nearest_atom_with_the_most_spin_Å": 1.09, "neighbours": "1 H at 1.09 Å and 3 Al at 1.83 to 2.01 Å", "spin_on_each_atom": {"HSE06": 0.127, "DD-PBE0": 0.13, "r²SCAN": 0.127, "PBEsol": 0.115}, "spin_in_its_sphere_in_HSE06": {"s": 0.018, "p": 0.095}, "isotropic_a_MHz": {"HSE06": -166, "DD-PBE0": -168, "r²SCAN": -169, "PBEsol": -159}, "core's_part_of_a_in_HSE06_MHz": 15.0, "axial_b_MHz": {"HSE06": -20.7, "DD-PBE0": -21.3, "r²SCAN": -20.7, "PBEsol": -18.6}, "principal_values_in_HSE06_MHz": [-207, -145, -145], "axis_of_b_in_HSE06": "0.98 0.00 -0.22", "quadrupole_coupling_eQVzz/h_MHz": {"HSE06": -3.71, "DD-PBE0": -3.71, "r²SCAN": -3.77, "PBEsol": -3.55}, "η_in_HSE06": 0.49}, {"nucleus": "¹⁷O", "count": 1, "place_Å": "1.92 0.00 1.91", "from_the_nearest_atom_with_the_most_spin_Å": 2.88, "neighbours": "3 Al at 1.77 to 1.88 Å", "spin_on_each_atom": {"HSE06": 0.048, "DD-PBE0": 0.048, "r²SCAN": 0.049, "PBEsol": 0.049}, "spin_in_its_sphere_in_HSE06": {"s": 0.006, "p": 0.026}, "isotropic_a_MHz": {"HSE06": -53.7, "DD-PBE0": -53.9, "r²SCAN": -55.9, "PBEsol": -55.5}, "core's_part_of_a_in_HSE06_MHz": 3.75, "axial_b_MHz": {"HSE06": -6.02, "DD-PBE0": -6.12, "r²SCAN": -6.36, "PBEsol": -5.87}, "principal_values_in_HSE06_MHz": [-65.7, -47.9, -47.4], "axis_of_b_in_HSE06": "0.81 0.00 0.59", "quadrupole_coupling_eQVzz/h_MHz": {"HSE06": 3.39, "DD-PBE0": 3.4, "r²SCAN": 3.26, "PBEsol": 3.17}, "η_in_HSE06": 0.17}, {"nucleus": "¹⁷O", "count": 2, "place_Å": "0.56 -1.75 0.03", "from_the_nearest_atom_with_the_most_spin_Å": 2.4, "neighbours": "2 Al at 1.77 to 1.82 Å and 1 Hf at 2.02 Å", "spin_on_each_atom": {"HSE06": 0.066, "DD-PBE0": 0.066, "r²SCAN": 0.068, "PBEsol": 0.067}, "spin_in_its_sphere_in_HSE06": {"s": 0.005, "p": 0.041}, "isotropic_a_MHz": {"HSE06": -42.5, "DD-PBE0": -44.1, "r²SCAN": -47.8, "PBEsol": -39.0}, "core's_part_of_a_in_HSE06_MHz": 6.7, "axial_b_MHz": {"HSE06": -9.8, "DD-PBE0": -9.87, "r²SCAN": -10.2, "PBEsol": -9.59}, "principal_values_in_HSE06_MHz": [-62.1, -33.0, -32.4], "axis_of_b_in_HSE06": "-0.49 0.61 0.62", "quadrupole_coupling_eQVzz/h_MHz": {"HSE06": -1.82, "DD-PBE0": -1.83, "r²SCAN": -1.69, "PBEsol": -1.66}, "η_in_HSE06": 0.47}, {"nucleus": "²⁷Al", "count": 2, "place_Å": "0.88 -3.04 -1.21", "from_the_nearest_atom_with_the_most_spin_Å": 4.09, "neighbours": "6 O at 1.82 to 2.02 Å", "spin_on_each_atom": {"HSE06": 0.009, "DD-PBE0": 0.008, "r²SCAN": 0.009, "PBEsol": 0.01}, "spin_in_its_sphere_in_HSE06": {"s": 0.005, "p": 0.004, "d": 0.001}, "isotropic_a_MHz": {"HSE06": 43.9, "DD-PBE0": 41.5, "r²SCAN": 45.2, "PBEsol": 54.1}, "axial_b_MHz": {"HSE06": 1.86, "DD-PBE0": 1.85, "r²SCAN": 1.9, "PBEsol": 1.87}, "principal_values_in_HSE06_MHz": [47.6, 42.1, 42.0], "axis_of_b_in_HSE06": "-0.11 0.81 0.58", "quadrupole_coupling_eQVzz/h_MHz": {"HSE06": -4.57, "DD-PBE0": -4.63, "r²SCAN": -4.36, "PBEsol": -4.32}, "η_in_HSE06": 0.23}, {"nucleus": "²⁷Al", "count": 1, "place_Å": "3.76 0.00 2.28", "from_the_nearest_atom_with_the_most_spin_Å": 4.75, "neighbours": "6 O at 1.88 to 2.00 Å", "spin_on_each_atom": {"HSE06": 0.005, "DD-PBE0": 0.005, "r²SCAN": 0.006, "PBEsol": 0.006}, "spin_in_its_sphere_in_HSE06": {"s": 0.002, "p": 0.002, "d": 0.001}, "isotropic_a_MHz": {"HSE06": 21.6, "DD-PBE0": 20.1, "r²SCAN": 22.7, "PBEsol": 28.0}, "axial_b_MHz": {"HSE06": 1.23, "DD-PBE0": 1.22, "r²SCAN": 1.26, "PBEsol": 1.26}, "principal_values_in_HSE06_MHz": [24.0, 20.4, 20.3], "axis_of_b_in_HSE06": "1.00 0.00 0.09", "quadrupole_coupling_eQVzz/h_MHz": {"HSE06": 3.58, "DD-PBE0": 3.62, "r²SCAN": 3.38, "PBEsol": 3.47}, "η_in_HSE06": 0.18}, {"nucleus": "¹⁷O", "count": 2, "place_Å": "-0.38 -1.45 2.92", "from_the_nearest_atom_with_the_most_spin_Å": 2.48, "neighbours": "4 Al at 1.79 to 2.00 Å", "spin_on_each_atom": {"HSE06": 0.009, "DD-PBE0": 0.009, "r²SCAN": 0.01, "PBEsol": 0.01}, "spin_in_its_sphere_in_HSE06": {"s": 0.001, "p": 0.005}, "isotropic_a_MHz": {"HSE06": -10.9, "DD-PBE0": -10.7, "r²SCAN": -11.7, "PBEsol": -12.7}, "core's_part_of_a_in_HSE06_MHz": 0.73, "axial_b_MHz": {"HSE06": -1.44, "DD-PBE0": -1.46, "r²SCAN": -1.65, "PBEsol": -1.44}, "principal_values_in_HSE06_MHz": [-13.8, -9.53, -9.47], "axis_of_b_in_HSE06": "-0.20 -0.62 0.75", "quadrupole_coupling_eQVzz/h_MHz": {"HSE06": -0.92, "DD-PBE0": -0.92, "r²SCAN": -0.84, "PBEsol": -0.85}, "η_in_HSE06": 0.27}], "agreement_between_methods": {"about": "Each is against HSE06. The overlap is 1 − Σ|s − s′|/Σ(|s| + |s′|) over all atoms, and is 1 where their spins are the same. The counts and the mean are over the shells above that have a principal value of 5 MHz or more in HSE06, and the mean is of the changes' sizes, in the principal value whose axis lies nearest to that of HSE06's largest.", "DD-PBE0": {"overlap_of_the_atoms'_spins": 0.99, "shells_with_the_same_sign_of_a": "8 of 8", "same_strongest_shell": true, "mean_change_in_the_largest_principal_value_percent": 3}, "r²SCAN": {"overlap_of_the_atoms'_spins": 0.99, "shells_with_the_same_sign_of_a": "8 of 8", "same_strongest_shell": false, "mean_change_in_the_largest_principal_value_percent": 7}, "PBEsol": {"overlap_of_the_atoms'_spins": 0.96, "shells_with_the_same_sign_of_a": "8 of 8", "same_strongest_shell": true, "mean_change_in_the_largest_principal_value_percent": 10}}, "host_crystal": {"space_group": "C2/m", "primitive_cell_Å": ["0.0000 2.9100 0.0000", "-1.3533 0.0000 5.4554", "5.9045 -1.4550 -0.0128"], "supercell_matrix": [[4, -1, 0], [1, -1, -2], [3, 2, 1]], "nearest_image_Å": 12.9}, "run_times": ["a rough start in PBEsol or PBEsol+U, an HSE06 relaxation, and the couplings in HSE06 and then in the three other methods, in VASP (191 atoms): 7,099 s on 16 vCPUs (AMD EPYC)."]}